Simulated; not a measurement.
{"formula": "SrCuInS3", "space_group": "P2_1/m", "property": "point defect", "of": {"defect": "La on Sr's site"}, "method": {"name": "r²SCAN supercell at one k-point, searched from several starting structures in PBEsol, corrected for its size, and set against HSE06's band edges", "program": "VASP 6.6.1, with our DFT code for the band edges and the permittivity, and pydefect 0.10.1 for the correction"}, "notes": ["Charges from +1 to −1 were calculated, in a supercell of 48 atoms whose images lie 10.2 Å apart. There, at one mean-value k-point, away from Γ, VASP relaxed eleven defect structures with PBEsol, and then, with r²SCAN, the best at each charge that the defect held. A relaxation stops, often at its first step in the second functional, once it is predicted to gain under 4 meV more in the first or 8 meV in the second, and that gain is counted. One that runs out of steps may have up to 50 meV left. The size correction (after Kumagai and Oba) uses a static permittivity of 12 to 21 by axis.", "Only the nearest neighbours are listed, so longer bonds may be left out.", "The remaining notes are on the crystal's structure and ground state.", "r²SCAN puts Cu's and Ag's filled d levels too high, so such a compound's gap is typically 0.6 to 1.1 eV too narrow, and can close."], "caution": "Some of these results are doubtful; see the notes after them.", "values": {"host_band_gap_eV": 1.67, "stable_charges": [1, 0], "further_charges_may_be_stable": true, "transition_levels": [{"charges": "+1/0", "above_valence_band_eV": null, "below_conduction_band_eV": null}], "formation_energy_with_fermi_level_at_valence_band_top_eV": {"+1": -0.4, "0": null, "-1": 2.93}, "formation_energy_with_fermi_level_in_mid_gap_eV": 0.44, "growth_for_these_energies": {"favours_the_defect": "most", "chemical_potentials_from_elements_at_0_K_eV": {"La": -4.95, "Sr": -3.93}, "in_equilibrium_with": ["the phases into which the crystal would decompose, in its place", "elemental Cu", "solid SrS from the Materials Project", "solid CuInS₂ from the Materials Project", "solid SrIn₂S₄ from the Materials Project", "solid SrLaCuS₃ from the Materials Project"]}, "unpaired_electrons": {"+1": 0, "0": 1}}, "structure": {"cell": {"a": 8.117, "b": 3.914, "c": 8.478, "beta": 104.28}, "sites": [["Sr", "2e", 0.1881, 0.25, 0.2435], ["Cu", "2e", 0.0696, 0.25, 0.5795], ["In", "2e", 0.667, 0.25, 0.1561], ["S", "2e", 0.1117, 0.25, 0.8631], ["S", "2e", 0.56, 0.25, 0.8422], ["S", "2e", 0.7754, 0.25, 0.4702]], "relaxed_in": "r²SCAN", "starting_structure": "a calculated one from the Open Quantum Materials Database"}, "ground_state": {"method": "r²SCAN", "program": "our DFT code", "energy_above_hull_meV_per_atom": 48, "magnetic_order": "none"}, "notes_on_the_results": {"notes": ["Aligned by the mean electrostatic potential, HSE06's valence-band top lies 0.66 eV below r²SCAN's, and its conduction-band bottom 0.01 eV above r²SCAN's, whose gap is 1.00 eV with the supercell's settings. Unless it is said below, a deep level stays put while those edges move, so its depth changes by that edge's shift.", "It isn't known whether the defect can turn negative.", "At a charge of +1, it has 7 S at 2.96 to 3.10 Å and 3 Cu at 3.16 to 3.39 Å, where Sr had 7 S at 3.05 to 3.13 Å and 3 Cu at 3.22 to 3.46 Å. At a charge of 0 the defect has the localised electron. 44% of its orbital is on one In, with 13% in all on two S nearby. The In's 6 bonds to S, of 2.60 to 2.68 Å, lengthen by between 0.10 and 0.16 Å.", "These energies put the crystal 48 meV per atom above its competing phases of other formulas, so it is taken as level with them, which narrows the chemical potentials' range or fixes them.", "The following capture's numbers are only for information, and aren't settled, since the energy of one of its two charges isn't. At a charge of 0 the defect can capture a hole from the valence-band top, which frees 1.38 eV. The atoms then move, by 2.3 amu^½ Å in mass-weighted distance, and give 0.55 eV to phonons, so the emission peaks at 0.84 eV. Of that relaxation, 0.16 eV is the correction for the cell's size, mostly for the ions' polarisation beyond it. The motion and its forces are only those within the cell. By the forces that set off that motion, the phonons' mean energy is 30 meV, and so the Huang–Rhys factor is 18. That makes the band 0.30 eV wide at half its height in the cold, and 0.42 eV at 300 K. The two states' parabolas cross 0.32 eV up, which is the classical barrier to capture without light. Any error in HSE06's gap passes into these energies.", "Where La has a partly filled d or f shell, its levels are less sure, since r²SCAN misplaces such a shell. At a charge of −1 the extra electrons spread widely from each of the search's usual starting structures that settled in PBEsol, whose conduction band lies too low. So four distorted starting structures were relaxed again at a k-point where that band lies 0.13 eV higher. The lowest structure that kept those electrons localised was relaxed in r²SCAN at the usual k-point, and kept them there too.", "At a charge of 0 the electron is loosely trapped. In our tests such ones came out up to 1.1 eV deeper than in HSE06, so that charge's energy and levels aren't settled.", "These numbers aren't settled, and are only for information. With the Fermi level at the valence-band top, the formation energy came out at 0.99 eV at a charge of 0. A localised carrier's energy is from an orbital of the distorted cell without it, and moves with its band edge from r²SCAN to HSE06. Counted from the valence-band top, the runs put the level (+1/0) at 1.38 eV.", "With the Fermi level less than 0.40 eV above the valence-band top its energy is below zero, so it would form until it had pushed the Fermi level back."], "on_the_method": {"known_error": "Twenty donors' levels were 0.15 eV from measured ones on average, but the seven deeper than 0.1 eV were 0.4 off and the worst 1.4; formation energies were 0.5 eV off for Schottky and Frenkel pairs, nearly all in halides, and a like calculation of neutral oxygen vacancies was 0.8 eV off."}}, "run_times": {"this_property": ["Our DFT code, r²SCAN single point (12 atoms, 36 k-points): 11 s on 4 vCPUs (Intel Xeon).", "Our DFT code, HSE06 single point with band energies (12 atoms, 70 k-points, bands at 1 k-point): 97 s on 16 vCPUs (AMD EPYC).", "Our DFT code, r²SCAN single point with band energies (12 atoms, 72 k-points, bands at 4 k-points): 20 s on 4 vCPUs (Intel Xeon).", "Our DFT code, r²SCAN DFPT Γ-point phonons, permittivity and Born charges with their ground state (12 atoms, 80 k-points, further k-points of its own for the field's response): 91 s on 16 vCPUs (Intel Xeon).", "pydefect, finite-size charge corrections, 19 runs: 2 to 5 s each on 4 vCPUs (Intel Xeon), summing to 47 s.", "Its runs, timed or not, include those on the perfect crystal, and any on an element, but not those behind its hull of competing phases."]}}